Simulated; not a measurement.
{"formula": "KAsOF4", "space_group": "P2_1/c", "property": "effective masses", "method": {"name": "r²SCAN without spin–orbit coupling or phonons, as the bare bands' conductivity masses, averaged over each edge's carriers at 300 K", "program": "The DFT code and BoltzTraP2 26.3.1", "known_error": "We have no test on bands as narrow as its holes', whose masses depend strongly on the functional, and whose real carriers often hop as small polarons, while in our tests the electrons' masses of 12 semiconductors were 8% off HSE06's."}, "notes": ["A carrier's mass is the harmonic mean over directions.", "The distance to the next band is the least at one k-point, among the states within 0.1 eV of the edge.", "A density-of-states mass gives the effective density of states at 300 K, and can lie under the conductivity mass where a band isn't parabolic.", "Values are capped at 50 mₑ. A heavier mass is only rough, and the interpolation's noise can make it far too light.", "Coordinates of k are in the reciprocal axes of the conventional cell.", "The remaining notes are on the crystal's structure and ground state.", "The gap of a halide in r²SCAN is typically 25 to 35% too narrow, by our tests."], "values": {"electron_mass_mₑ": 0.86, "electron_masses_by_direction_mₑ": {"at 9° from c": 0.76, "along b": 0.85, "at 9° from the normal to the bc plane": 0.99}, "electron_density_of_states_mass_mₑ": 0.84, "effective_density_of_conduction_states_at_300_K_per_cm3": 1.9e+19, "conduction_bottom_at": "Γ", "distance_to_the_next_conduction_band_eV": 0.37, "hole_mass_mₑ": 15, "hole_masses_by_direction_mₑ": {"along a": 9.2, "along b": 11, "normal to the ab plane": "over 50"}, "hole_density_of_states_mass_mₑ": 13, "effective_density_of_valence_states_at_300_K_per_cm3": 1.2e+21, "valence_top_at": "zone-boundary point k = (0.5, 0, 0)", "distance_to_the_next_valence_band_eV": 0.0}, "structure": {"cell": {"a": 5.148, "b": 5.732, "c": 14.287, "beta": 109.79}, "sites": [["K", "4e", 0.1566, 0.1315, 0.1504], ["As", "4e", 0.4808, 0.1207, 0.418], ["O", "4e", 0.3111, 0.1112, 0.5088], ["F", "4e", 0.2455, 0.5789, 0.8367], ["F", "4e", 0.2845, 0.6585, 0.52], ["F", "4e", 0.2681, 0.157, 0.8481], ["F", "4e", 0.3426, 0.6116, 0.1684]], "relaxed_in": "r²SCAN", "starting_structure": "a measured one from the Crystallography Open Database"}, "ground_state": {"method": "r²SCAN", "program": "dft", "energy_above_hull_meV_per_atom": 0, "magnetic_order": "none"}, "notes_on_the_results": {"notes": ["Holes, whose edge lies at the zone-boundary point k = (0.5, 0, 0): 9.21 mₑ along a, 11.2 along b and 5000 normal to the ab plane, with a harmonic mean of 15.1. Their density-of-states mass, with all bands and valleys, is 13.1 mₑ. Two bands meet at the edge."]}, "run_times": {"this_property": ["r²SCAN single point with band energies, 6 runs (28 atoms, 24 k-points): from 10 s (bands at 19 k-points) to 58 s (bands at 320 k-points) on 16 vCPUs (AMD EPYC), summing to 3.1 min.", "BoltzTraP2, band interpolation and Boltzmann transport (28 atoms, 8 bands, 378 irreducible k-points): 18 s on 4 vCPUs (AMD EPYC).", "Together these used 51 vCPU-minutes."]}}